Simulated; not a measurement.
{"formula": "Cs4CaSn3Cl12", "space_group": "Im-3m", "property": "orbital make-up of the electronic states", "method": {"name": "r²SCAN+rVV10, with Löwdin's projections of the states", "program": "our DFT code", "known_error": "In our tests on 61 crystals, our DFT code and VASP agreed within 0.05 eV on a centre and 1 point on a share nine times in ten, but another choice of orbitals often changes a share by 10 to 60% of itself, and typically moves a centre by 0.1 eV, or by 0.3 for an early metal's d and 0.7 for a metal's p."}, "notes": ["Our DFT code projects the states on free atoms' orbitals, made orthogonal by Löwdin's method, and our own script averages over energy, so counts and shares are approximate.", "A shell's centre is the mean energy of the middle 80% of its filled states, over all its element's atoms, and its marks are the means around their 10% and 90% points. Its count includes its share of the bonds, so a formally empty shell has one too.", "Energies are from the valence-band top, and states are counted down to −17 eV. A shell may have gaps between its marks, so its centre is a mean and needn't be a level. Weight in a distant band can pull a mark far out, and the centre too.", "The shares of the highest filled and the lowest empty state are means over any states that are degenerate with them. Those within 0.3 eV can differ, since a flatter band nearby can outweigh that state.", "The rest of the states lies in shells that aren't named, such as most elements' outer s, or in no orbital, as between the atoms. Most metals' empty p shells aren't projected on, so their neighbours' counts and shares take in part of that weight.", "The empty d shell of Ca is projected on for the shares, and not for the counts.", "The empty d shell of Cs isn't projected on, so the other atoms' shares take in part of that weight.", "The d shell of Ca is wide enough to take in part of the neighbours' states, so its weight in the filled states can be too high.", "These states are calculated without spin–orbit coupling, which would split Cs 5p and Sn 5p.", "The remaining notes are on the crystal's structure and ground state.", "The gap of a halide in r²SCAN+rVV10 is typically 25 to 35% too narrow, by our tests.", "With spin–orbit coupling a gap in r²SCAN+rVV10 is usually too narrow, so it needn't be nearer the real one than the gap without."], "structure": {"cell": {"a": 10.986}, "sites": [["Cs", "8c", 0.25, 0.25, 0.25], ["Ca", "2a", 0, 0, 0], ["Sn", "6b", 0, 0.5, 0.5], ["Cl", "12d", 0.25, 0, 0.5], ["Cl", "12e", 0.2454, 0, 0]], "relaxed_in": "r²SCAN+rVV10", "starting_structure": "a calculated one from the Alexandria database"}, "values": {"filled_shells": {"Cs 5p": {"electrons_per_atom": 6.0, "centre_eV": -8.79, "lower_mark_eV": -8.8, "upper_mark_eV": -8.8}, "Sn 5s": {"electrons_per_atom": 1.9, "centre_eV": -5.52, "lower_mark_eV": -9.5, "upper_mark_eV": -0.9}, "Sn 5p": {"electrons_per_atom": 1.4, "centre_eV": null, "lower_mark_eV": null, "upper_mark_eV": -3.0}, "Cl 3p": {"electrons_per_atom": 5.6, "centre_eV": -3.72, "lower_mark_eV": -5.3, "upper_mark_eV": -2.9}}, "shares_within_0.3_eV_of_the_valence_band_top_percent": {"Cl 3p": 49, "Sn 5s": 41, "Sn 5p": 5, "the rest": 5}, "shares_within_0.3_eV_of_the_conduction_band_bottom_percent": {"Sn 5p": 79, "Cl 3p": 6, "Ca 3d": 1, "the rest": 14}, "shares_of_the_highest_filled_state_percent": {"Cl 3p": 53, "Sn 5s": 43, "the rest": 5}, "shares_of_the_lowest_empty_state_percent": {"Sn 5p": 83, "Cl 3p": 3, "the rest": 14}}, "ground_state": {"method": "r²SCAN+rVV10", "program": "our DFT code", "energy_above_hull_meV_per_atom": 30, "magnetic_order": "none"}, "notes_on_the_results": {"notes": ["Part of Sn 5p lies far down, among the s bands, which pull its lower mark down to −16.1 eV, and can pull its centre too, which comes out at −6.82 eV, so neither is given as a value.", "The highest energy at which Cs 5p holds most of the states is −8.69 eV, and the next band begins 0.10 eV above that."]}, "run_times": {"this_property": ["Our DFT code, r²SCAN+rVV10 single point with density of states, 2 runs (20 atoms, 4×4×4 k-mesh, 7×7×7 k-mesh for the density of states): 26 to 32 s each on 16 vCPUs (Intel Xeon).", "Of these, the runs added for the analysis of the shells (methods run: r²SCAN+rVV10) used 8.5 vCPU-minutes.", "Of these, the runs added for the analysis of the band edges (methods run: r²SCAN+rVV10) used 6.9 vCPU-minutes.", "A calculation may also rest on runs that weren't added for it."]}}